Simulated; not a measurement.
{"formula": "Sc4ZnAl3", "space_group": "R-3m", "property": "electric field gradients and quadrupole couplings", "method": {"name": "r²SCAN", "program": "dft", "known_error": "In our tests on 74 crystals, 83 quadrupole couplings of various elements lay typically 10% from the measured ones, and within 25% four times in five, though small ones can be far off."}, "notes": ["The gradients are for atoms at rest. Vzz is the tensor's principal value of largest size. A coupling is the size of eQVzz/h, for the isotope's tabulated quadrupole moment Q (Stone, IAEA, INDC(NDS)-0833, 2021). A site's number counts its element's sites in the structure's order."], "caution": "Some of these results are doubtful; see the notes after them.", "values": {"sites": {"Sc1": {"Vzz_1e21_V_per_m2": -0.39, "asymmetry": 0.0, "isotope": "45Sc", "quadrupole_coupling_size_MHz": 2.05, "highest_NQR_line_MHz": 0.44}, "Sc2": {"Vzz_1e21_V_per_m2": 0.41, "asymmetry": 0.0, "isotope": "45Sc", "quadrupole_coupling_size_MHz": 2.17, "highest_NQR_line_MHz": 0.465}, "Zn": {"Vzz_1e21_V_per_m2": 0.25, "asymmetry": 0.0, "isotope": "67Zn", "quadrupole_coupling_size_MHz": 0.746, "highest_NQR_line_MHz": 0.224}, "Al1": {"Vzz_1e21_V_per_m2": -0.05, "asymmetry": 0.0, "Vzz_axis": "along c (towards a neighbouring Sc)", "isotope": "27Al", "quadrupole_coupling_size_MHz": 0.175, "highest_NQR_line_MHz": 0.052}, "Al2": {"Vzz_1e21_V_per_m2": 0.06, "asymmetry": 0.0, "Vzz_axis": "along c (towards a neighbouring Sc)", "isotope": "27Al", "quadrupole_coupling_size_MHz": 0.222, "highest_NQR_line_MHz": 0.067}}}, "structure": {"cell": {"a": 4.757, "c": 23.313}, "sites": [["Sc", "6c", 0, 0, 0.1232], ["Sc", "6c", 0, 0, 0.3732], ["Zn", "3a", 0, 0, 0], ["Al", "3b", 0, 0, 0.5], ["Al", "6c", 0, 0, 0.2494]], "relaxed_in": "r²SCAN", "starting_structure": "a calculated one from the Alexandria database"}, "ground_state": {"method": "r²SCAN", "program": "dft", "energy_above_hull_meV_per_atom": 1, "magnetic_order": "none"}, "notes_on_the_results": {"notes": ["By Löwdin's projections, Al1's p orbital along the axis of Vzz holds 0.85 electrons, and the two across it 0.84 each on average; Al2's p orbital along the axis of Vzz holds 0.91 electrons, and the two across it 0.92 each on average. These counts move charge from anions to cations, so they compare only between sites with like neighbours, and to about 0.03 electron. In our tests an imbalance of under 0.2 electron followed the gradient poorly.", "At Sc1, Sc2 and Zn, a coarser mesh of k-points may change the gradient by up to a quarter, or by 0.04 × 10²¹ V/m² where it is small."]}, "run_times": {"this_property": ["r²SCAN single point with electric field gradients, 2 runs (8 atoms): 8 s (1,323 k-points) and 14 s (2,916 k-points) on 16 vCPUs (AMD EPYC).", "r²SCAN single point (8 atoms, 784 k-points): 14 s on 4 vCPUs (AMD EPYC).", "Together these used 6.8 vCPU-minutes."]}}